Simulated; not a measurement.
{"formula": "K7BaY2B15O30", "space_group": "R32", "property": "band gap under pressure", "method": {"name": "r²SCAN, from cells of slightly less and more volume with the shape and atoms relaxed, at 0 K", "program": "dft", "known_error": "In our tests of r²SCAN on nine mostly stiff crystals without moments, the gap's dE/d ln V was on average 1.0 eV from the measured one and its dE/dP 7 meV per GPa, though a soft crystal's error per GPa can be many times that."}, "notes": ["The remaining notes are on the crystal's structure and ground state.", "The gap in r²SCAN is typically 20 to 30% too narrow, by our tests."], "values": {"gap_slope_with_pressure_meV_per_GPa": 35.5, "gap_slope_with_log_volume_eV": -1.95, "least_direct_gap_slope_with_log_volume_eV": -1.82, "hydrostatic_bulk_modulus_GPa": 54.8}, "structure": {"cell": {"a": 13.005, "c": 15.849}, "sites": [["K", "3a", 0, 0, 0], ["K", "9d", 0.4888, 0, 0], ["K", "9e", 0.4656, 0, 0.5], ["Ba", "3b", 0, 0, 0.5], ["Y", "6c", 0, 0, 0.2685], ["B", "9d", 0.7484, 0, 0], ["B", "18f", 0.0795, 0.544, 0.2874], ["B", "18f", 0.1006, 0.8711, 0.1297], ["O", "18f", 0.005, 0.8167, 0.0756], ["O", "18f", 0.0082, 0.4746, 0.2203], ["O", "18f", 0.0364, 0.5974, 0.3406], ["O", "18f", 0.0367, 0.1455, 0.6314], ["O", "18f", 0.0639, 0.1671, 0.1955]], "relaxed_in": "r²SCAN", "starting_structure": "a measured one from the Crystallography Open Database"}, "ground_state": {"method": "r²SCAN", "program": "dft", "energy_above_hull_meV_per_atom": 4, "band_gap_eV": 5.02, "magnetic_order": "none"}, "notes_on_the_results": {"notes": ["With 2% less and more volume (steps of 0.02 in ln V), and the shape and atoms relaxed, the pressure changes by +1.15 and −1.04 GPa, which is a bulk modulus of 54.8 GPa. Each 1% of volume changes a by 0.38% and c by 0.23%.", "The r²SCAN gap changes by +40 meV when squeezed and by −38 meV when stretched, so dE/d ln V is −1.95 eV and dE/dP is 35.5 meV per GPa.", "The least direct gap changes by +37 meV when squeezed and by −36 meV when stretched, so its dE/d ln V is −1.82 eV and its dE/dP is 33.1 meV per GPa."]}, "run_times": {"this_property": ["r²SCAN relaxation in a fixed cell, 7 runs (55 atoms, 54 k-points): from 36 s (4 steps) to 98 s (7 steps) on 16 vCPUs (AMD EPYC), summing to 6.5 min.", "r²SCAN single point with band energies, 3 runs (55 atoms, 3×3×3 k-mesh, bands at 9 k-points): 15 to 19 s each on 16 vCPUs (AMD EPYC), summing to 52 s.", "Together these used 2.0 vCPU-hours."]}}